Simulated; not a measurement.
{"formula": "Ba5WN5", "space_group": "C2/m", "property": "relaxed structure and formation energy", "method": {"name": "r²SCAN+rVV10", "program": "dft", "known_error": "On compounds with a large volume per atom in our tests, it missed measured formation enthalpies by 0.06 eV per atom and volumes by 1.7% on average. Its competing phases and elements may have used any of our builds. Put on one zero, their energies agreed within 0.13 meV per atom in nine of ten, but about one magnetic run in fifty ended in another state."}, "notes": ["A learned potential took the relaxation's first steps, and DFT finished it. No distortion of lower symmetry was looked for, except any that an order of spins or orbitals brings, so the crystal may be unstable against one.", "The values with spin–orbit coupling rest on a further run, with no atom moved. All the others leave it out.", "The hull is built from a list of measured and predicted phases of these elements, in the same method. Most of those were relaxed by a learned potential and then loosely by DFT, which in a few left the potential's cell as it was.", "In our tests the cohesive energies of 22 transition metals missed by 0.4 eV per atom on average, and a compound carries its elements' errors in proportion.", "A label such as Ba1 counts that element's sites, in the structure's order.", "The formation energy is relative to bcc Ba, bcc W and N₂ molecules.", "Our list of phases has no other structure of this formula, so none was compared."], "caution": "Some of these results are doubtful; see the notes after them.", "structure": {"cell": {"a": 10.713, "b": 12.099, "c": 9.423, "beta": 111.06}, "sites": [["Ba", "4i", 0.0804, 0, 0.2054], ["Ba", "4i", 0.3322, 0, 0.0063], ["Ba", "4i", 0.3906, 0, 0.6176], ["Ba", "8j", 0.1689, 0.2685, 0.7493], ["W", "4g", 0, 0.2427, 0], ["N", "4i", 0.3458, 0, 0.3092], ["N", "8j", 0.0636, 0.3312, 0.174], ["N", "8j", 0.1361, 0.15, 0.99]], "relaxed_in": "r²SCAN+rVV10", "before_relaxation": {"source": "a guess, made by putting other elements into another crystal's structure, and relaxing or resizing it with learned potentials", "space_group": "C2/m", "cell": {"a": 10.764, "b": 12.035, "c": 9.607, "beta": 111.09}, "sites": [["Ba", "4i", 0.0836, 0, 0.2024], ["Ba", "4i", 0.3321, 0, 0.0062], ["Ba", "4i", 0.3957, 0, 0.6183], ["Ba", "8j", 0.1717, 0.2662, 0.7536], ["W", "4g", 0, 0.2431, 0], ["N", "4i", 0.3445, 0, 0.3097], ["N", "8j", 0.0685, 0.3316, 0.1709], ["N", "8j", 0.1341, 0.1493, 0.9846]]}}, "values": {"formation_energy_eV_per_atom": -1.033, "energy_above_hull_meV_per_atom": 3, "cohesive_energy_eV_per_atom": 4.99, "band_gap_eV": 0.32, "gap_is_direct": false, "least_direct_gap_eV": 0.44, "density_g_per_cm3": 5.48, "volume_Å3_per_atom": 25.9, "magnetic_order": "none", "formation_energy_with_spin_orbit_eV_per_atom": -1.029, "band_gap_with_spin_orbit_eV": 0.33, "least_direct_gap_with_spin_orbit_eV": 0.44, "dimensions_of_bonding": 3, "is_polar": false, "nearest_neighbours_Å": {"W–N": 1.87, "Ba–N": 2.65}, "neighbours": {"Ba1": "5 N (1 at 2.65, 2 at 2.94 and 2 at 3.00 Å)", "Ba2": "7 N at 2.74 to 3.16 Å", "Ba3": "4 N (1 at 2.66, 2 at 2.75 and 1 at 2.77 Å) [BaN₄, with angles of 85, 92, 96 and 132°]", "Ba4": "5 N at 2.77 to 2.95 Å", "W": "4 N at 1.87 Å [WN₄ tetrahedron]", "N1": "6 Ba at 2.65 to 2.85 Å", "N2 and N3": "1 W at 1.87 Å and 5 Ba at 2.74 to 3.16 Å"}, "shortest_distances_of_other_pairs_Å": {"Ba–W": 3.45, "Ba–Ba": 3.63}, "lowest_mixture_of_other_formulas": [{"formula": "Ba3WN4", "space_group": "Pbca", "share_of_atoms": 0.727, "formation_energy_eV_per_atom": -1.186, "structure_is_from": "the Materials Project"}, {"formula": "Ba2N", "space_group": "R-3m", "share_of_atoms": 0.273, "formation_energy_eV_per_atom": -0.637, "structure_is_from": "the Materials Project"}], "energy_above_that_mixture_meV_per_atom": 3}, "notes_on_the_results": {"notes": ["With a gap as narrow as this crystal's, r²SCAN+rVV10 can put the wrong valley lowest, as it does in Ge.", "Through its 4 to 7 N, each Ba shares faces with 1 to 5 Ba, edges with 3 to 4 Ba and 0 to 2 W, and corners with 5 to 10 Ba and 0 to 2 W. Through its 4 N, W shares edges with 8 Ba, and corners with 4 Ba.", "The relaxed crystal is itself among the listed phases, one built by analogy with a form of Ba₅CrN₅.", "No moments survive from a start with parallel spins.", "The band gap is indirect, from the zone-boundary point k = (0.5, 0.5, −0.5) to the zone-boundary point k = (0, 1, 0). The least direct gap lies at the zone-boundary point k = (0, 1, 0). Here k is in the reciprocal axes of the conventional cell.", "In r²SCAN+rVV10, a gap as narrow as this crystal's is often half the real one, or less."]}, "run_times": {"relaxation_and_ground_state": ["The learned potential PET-MAD, first guess at the structure, which DFT may not use (22 atoms): 10 s on 4 vCPUs (AMD EPYC).", "r²SCAN+rVV10 single point, 6 runs (22 atoms): from 7 s (3×3×3 k-mesh, light settings) to 22 s (96 k-points) on 16 vCPUs (AMD EPYC), summing to 79 s.", "r²SCAN+rVV10 relaxation (22 atoms, 36 k-points, 6 steps): 21 s on 16 vCPUs (AMD EPYC).", "r²SCAN+rVV10 single point with band energies, 3 runs (22 atoms, 45 k-points): from 15 s (bands at 15 k-points) to 29 s (bands at 91 k-points) on 16 vCPUs (AMD EPYC), summing to 64 s.", "r²SCAN+rVV10+SOC single point with band energies (22 atoms, 3×3×3 k-mesh, bands at 11 k-points): 32 s on 16 vCPUs (AMD EPYC).", "Together these used 53 vCPU-minutes."]}}